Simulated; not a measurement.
{"formula": "V2Pt9Au", "space_group": "P4/mmm", "property": "electric field gradients and quadrupole couplings", "method": {"name": "r²SCAN", "program": "dft", "known_error": "These runs use the DFT code's usual PAW data, as the ground state did."}, "notes": ["The gradients are for atoms at rest. Vzz is the tensor's principal value of largest size. A coupling is the size of eQVzz/h, for the isotope's tabulated quadrupole moment Q (Stone, IAEA, INDC(NDS)-0833, 2021). A site's number counts its element's sites in the structure's order.", "Spin–orbit coupling is left out, which can move the gradients at and beside Pt and Au. In our tests it moved some heavy elements' by next to nothing, and Bi's in Bi₂Se₃ by over half.", "At V, Pt1, Pt2, Pt3 and Pt4, a coarser mesh of k-points may change the gradient by up to a quarter, or by 0.04 × 10²¹ V/m² where it is small.", "The gradients are those of the magnetic state, whose order, uneven filling of the orbitals or slight distortion can give a site a gradient or an asymmetry that the structure's symmetry forbids. Where it makes a site's atoms differ, the largest is given. An NQR line leaves out the hyperfine field of that order, which would split it.", "The remaining notes are on the crystal's structure and ground state.", "r²SCAN can give a metal moments that are too large, or that the real one lacks, and can choose the wrong order."], "caution": "Some of these results are doubtful; see the notes after them.", "values": {"sites": {"V": {"Vzz_1e21_V_per_m2": -2.6, "asymmetry": 0.0, "isotope": "51V", "quadrupole_coupling_size_MHz": 3.27, "highest_NQR_line_MHz": 0.7}, "Pt1": {"Vzz_1e21_V_per_m2": 3.59, "asymmetry": 0.0}, "Pt2": {"Vzz_1e21_V_per_m2": -4.12, "asymmetry": 0.28}, "Pt3": {"Vzz_1e21_V_per_m2": -6.33, "asymmetry": 0.0}, "Pt4": {"Vzz_1e21_V_per_m2": -5.09, "asymmetry": 0.48}, "Au": {"Vzz_1e21_V_per_m2": 6.19, "asymmetry": 0.0, "Vzz_axis": "along c", "isotope": "197Au", "quadrupole_coupling_size_MHz": 81.8, "highest_NQR_line_MHz": 40.9}}}, "structure": {"cell": {"a": 3.904, "c": 11.903}, "sites": [["V", "2g", 0, 0, 0.3293], ["Pt", "1c", 0.5, 0.5, 0], ["Pt", "2e", 0, 0.5, 0.5], ["Pt", "2h", 0.5, 0.5, 0.339], ["Pt", "4i", 0, 0.5, 0.1779], ["Au", "1a", 0, 0, 0]], "relaxed_in": "r²SCAN", "starting_structure": "a calculated one from the Alexandria database"}, "ground_state": {"method": "r²SCAN", "program": "dft", "energy_above_hull_meV_per_atom": 9, "magnetic_order": "antiferromagnetic"}, "notes_on_the_results": {"notes": ["At Au, a coarser mesh of k-points changes the gradient by 7%.", "By Löwdin's projections in the DFT code, Au's d orbitals hold 9.66 electrons, and dxy + dx²−y² − (dxz + dyz)/2 − dz² is −0.03, with z along the axis of Vzz. These counts move charge from anions to cations, so they compare only between sites with like neighbours, and to about 0.03 electron. A positive imbalance makes Vzz more positive, but uneven p orbitals, which aren't counted, often outweigh it.", "The gradient at Pt1, Pt2, Pt3 and Pt4 is what is left of large parts that cancel.", "The gradient at Au is less sure than the known error says. Those of linear gold(I) were 11 to 38% too small, and those of square-planar gold(III) up to 1.9 mm/s off, most of all where the measured one is near zero.", "We haven't compared a gradient at Pt1, Pt2, Pt3 and Pt4 with measurement, so the known error doesn't cover it."]}, "run_times": {"this_property": ["r²SCAN single point with electric field gradients (12 atoms, 1,014 k-points, spin-polarised): 1.8 min on 16 vCPUs (Intel Xeon).", "r²SCAN single point with electric field gradients on a coarser k-mesh as a check (12 atoms, 486 k-points, spin-polarised): 7.7 min on 4 vCPUs (Intel Xeon).", "r²SCAN single point (12 atoms, 486 k-points, spin-polarised): 79 s on 16 vCPUs (AMD EPYC).", "Together these used 81 vCPU-minutes."]}}